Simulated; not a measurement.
{"defect": "a vacancy of Si", "place": "8.9 Å into the Si₀.₅Ge₀.₅ from interface 2, relaxed Si₀.₅Ge₀.₅(001) under SiO₂", "stack": "SiO₂ on relaxed Si₀.₅Ge₀.₅(001)", "series": ["the Si vacancy in a stack of SiO₂ on relaxed Si₀.₅Ge₀.₅(001), by its depth at interface 2, relaxed Si₀.₅Ge₀.₅(001) under SiO₂"], "model": "The clean cell has 212 atoms and is 11.1 × 11.1 Å in the plane. It repeats 18 Å of Si₀.₅Ge₀.₅ and 12 Å of amorphous SiO₂, with no vacuum. In the plane the Si₀.₅Ge₀.₅ has r²SCAN's lattice constant (a = 5.550 Å). The alloy is ordered, but its atoms that bond to the film's anions are all Si, and those that bear H are Ge. Its band edges are those of a 16-atom cell, which in r²SCAN lay within 0.06 eV (about 10% of the gap) of the mean of six random 64-atom ones. The film is one small, fully bonded network of about 2.2 g/cm³, which stands in for the glass. The channel's atoms with one, two and three bonds to O number 5, 2 and 1 at interface 1, and 4, 3 and 2 at interface 2. The cell is one of 48 networks that were annealed by switching bonds under a model of springs, with four H atoms on chosen sorts of site. The learned potential PET-MAD relaxed the lowest, and r²SCAN chose among eight for a low energy, a clean gap, a small field in the channel and a usual density. The cell was aged until 47 anneals and pushes with PET-MAD proposed nothing that r²SCAN put 0.01 eV lower. r²SCAN then relaxed its atoms and its period. A real interface has many local structures, and this is only one.", "method": "Plane-wave PAW DFT in our DFT code, with waves that fade out about a cutoff of 510 eV and end at 561, the one k-point (¼, ¼, ¼) and 0.01 eV of Gaussian smearing. The meta-GGA r²SCAN and the screened hybrid HSE06 each relaxed all the atoms, at a fixed lattice. The learned potential PET-MAD, which knows no charge, relaxed 66 starts near this site and proposed 22 forms. Rough neutral single points, and then the relaxed states' orbitals, suggested which charges could be stable with the Fermi level between about -0.2 and 1.2 eV on HSE06's scale below. No charge past ±4 was tried, nor past ±2 in a cell that differs from the clean one only by an O atom or an added H. r²SCAN relaxed the likeliest forms, and some that were built by rule, with the charge +2, +1, 0, −1, −2, −3 or −4. In each charge that it held, it also relaxed any new form among the lowest two that another learned potential found from those forms and 32 or more distortions. That search had two rounds, whose starts and forms are counted together, repeats included. The second had more and other distortions, and handed up to twice as many forms to r²SCAN. HSE06 relaxed the lowest of them and further starts, with the charge +2, +1, 0, −1, −2, −3 or −4. Each charge's lowest state was then solved again, in every functional, with a free spin and a search for lower electronic states. A charge counts only if it stays at the defect. Its periodic images are removed by this study's own solution of Komsa and Pasquarello's model, with a Gaussian charge and a fitted dipole between layers of calculated permittivity, lined up at the far atoms. As a check, HSE06 relaxed each state again in a cell of twice the area, without that search. A layer's band edges are calculated apart, in the same functional on a k-mesh, and lined up by the potential at its inner atoms. They are the bulk material's, and lack a thin layer's confinement, though a monolayer's are those of the lone sheet. A crystal's have r²SCAN's shift from spin–orbit coupling, which nothing else has, and a glass's lie in the tails of its bands. No energy has vibrations or temperature.", "known_errors": "Against 10 measured levels of dangling bonds at Si and SiC under SiO₂, HSE06 was 0.58 eV off on average (28% of the gap). That failed our check, as it did no better between like cases than predicting no change. On Si its +1/0 levels were on average 0.31 eV too low (28%), and its 0/−1 levels 0.13 eV too high (12%). On SiC those of a C adatom over a second-layer C, which may not be the measured centre, were 2.01 eV too high (62%). Against 46 measured levels of main-group defects in bulk crystals, placed in the middle of such stacks' channels, HSE06 gave a value for 43, and was 0.13 eV off on average (7% of the gap). That missed our marks, but beat predicting no change between like cases. Against 24 measured levels of transition metals placed likewise, HSE06 was 0.18 eV off on average (13% of the gap). That passed our check. Against 9 measured levels in insulators, which are less surely assigned, HSE06 gave a value for 7, and was 0.54 eV off on average (8% of the insulator's calculated gap), mostly too low. That missed our marks, but beat predicting no change between like cases. Against 36 measured valence offsets at insulators, HSE06 was 0.73 eV off on average (36% of their size), mostly too low. That missed our marks, but beat predicting no change between like cases. HSE06's isotropic hyperfine couplings were a median of 22% from 9 measured ones. That missed our marks, but beat predicting no change between like cases. This stack's HSE06 barrier for electrons from Si₀.₅Ge₀.₅ into amorphous SiO₂, as a mean over its interfaces, is 0.82 eV (27%) under one laboratory's measurement. A 4×4 k-mesh moved r²SCAN's formation energies of seven defects by up to 0.03 eV (about 1%) in a stack on Si that is 12 Å wide, and a Si vacancy's by 0.18 eV (about 5%) in one of 11 Å. The search for forms had one round unless the method says two, and it can miss a lower one, above all in a glass. After one round, a harder search put some charge over 0.1 eV lower in r²SCAN in 18 of 70 random defects, by 0.55 eV on average (19% of those formation energies) and up to 1.3. After two, a third round did so in 8 of 50 others, by 0.47 eV on average (23% of those formation energies) and up to 1.0. A state with fewer than two unpaired electrons had our DFT code's light search for lower electronic states, and its standard one lowered none of 180 such states. In 139 defects, VASP's r²SCAN levels on the same structures differed by 0.02 eV on average (0.8% of the first layer's HSE06 gap).", "notes": ["In r²SCAN charge −3 lies 0.27 eV lower, by its relaxation alone, once the defect has moved to a site nearby, which isn't counted here.", "In charge −4 the atoms ended in different forms in HSE06 and r²SCAN, so part of their difference is one of structure.", "A cell of twice the area moves HSE06's energy of charge −1 by +0.15 eV, so the values aren't converged to better than that.", "At a level outside the gap of Si₀.₅Ge₀.₅, one of the two charges would in time give its carrier to those bands. It stays at the defect here, since this thin cell's gap is wider or its own atoms hold it."], "conventions": "Edges, levels and orbitals count from each functional's own valence edge of Si₀.₅Ge₀.₅, where that layer comes nearest to the defect. A formation energy has the Fermi level there, and exchanges atoms with Si. A solid element has its r²SCAN structure, a dense k-mesh, and no spin unless it's Cr, Mn, Fe, Co or Ni. Atoms keep their numbers in the clean stack. The near atoms' places count from the defect's centre, with z across the layers. Each is at its periodic image nearest that, so a bond may cross the cell's edge. An IAO charge is an atom's charge in our DFT code's intrinsic atomic orbitals. A distortion includes any shift of whole layers against each other, which so small a cell can exaggerate.", "the_site_in_the_clean_stack_in_HSE06": {"atoms": [{"atom": "Si51", "bonds_angstrom": ["Si 2.372", "Si 2.373", "Ge 2.404", "Ge 2.405"], "bond_angles_degrees": [108.0, 108.1, 109.2, 110.0, 110.6, 110.8], "iao_charge": 0.04}], "distances_between_its_neighbours_angstrom": [3.87, 3.89, 3.89, 3.9, 3.91, 3.93]}, "band_edges_eV": {"HSE06": {"Si₀.₅Ge₀.₅": {"valence": 0.0, "conduction": 0.93}, "amorphous SiO₂": {"valence": -4.25, "conduction": 3.22}}, "HISS": {"Si₀.₅Ge₀.₅": {"valence": 0.0, "conduction": 1.18}, "amorphous SiO₂": {"valence": -4.78, "conduction": 3.77}}, "TASK": {"Si₀.₅Ge₀.₅": {"valence": 0.0, "conduction": 0.9}, "amorphous SiO₂": {"valence": -4.01, "conduction": 4.49}}, "r²SCAN": {"Si₀.₅Ge₀.₅": {"valence": 0.0, "conduction": 0.6}, "amorphous SiO₂": {"valence": -3.62, "conduction": 2.74}}, "G₀W₀ from HSE06, in the bulk crystal, on HSE06's scale, with no like correction to the defect's levels": {"known_error": "G₀W₀'s edges aren't shown to be better than the hybrids'. It has no vertex terms or vibrations, its gap of Si is 1.41 eV, or 26% over the 1.12 measured at room temperature, and a start from r²SCAN made seven crystals' gaps 6 to 15% narrower.", "Si₀.₅Ge₀.₅": {"valence": -0.55, "conduction": 0.62}}}, "lowest held charges as the Fermi level rises through the gap of Si₀.₅Ge₀.₅": {"HSE06": ["0", "−1", "−2"], "HISS": ["+1", "0", "−1", "−2"], "TASK": ["0", "−1", "−2"], "r²SCAN": ["0", "−1", "−2"]}, "charge_transition_levels": [{"charges": "+1/0", "eV": {"HSE06": -0.05, "HISS": 0.05, "TASK": -0.22, "r²SCAN": -0.21}, "against Si₀.₅Ge₀.₅": {"under the valence edge": ["HSE06", "TASK", "r²SCAN"], "in the gap": ["HISS"]}, "in_HSE06": {"both_charges_can_be_the_lowest": true, "mass_weighted_distortion_angstrom_root_u": 2.3, "from the edges of Si₀.₅Ge₀.₅, eV": {"over_valence": -0.05, "under_conduction": 0.98}, "from the edges of amorphous SiO₂, eV": {"over_valence": 4.2, "under_conduction": 3.27}, "at the fixed atoms of charge +1": {"vertical_level_eV": 0.08, "relaxation_energy_eV": 0.13}, "at the fixed atoms of charge 0": {"vertical_level_eV": -0.17, "relaxation_energy_eV": 0.12}, "eV in a cell of twice the area": -0.14}}, {"charges": "0/−1", "eV": {"HSE06": 0.27, "HISS": 0.68, "TASK": 0.19, "r²SCAN": 0.09}, "against Si₀.₅Ge₀.₅": {"in the gap": ["HSE06", "HISS", "TASK", "r²SCAN"]}, "in_HSE06": {"both_charges_can_be_the_lowest": true, "from the edges of Si₀.₅Ge₀.₅, eV": {"over_valence": 0.27, "under_conduction": 0.66}, "from the edges of amorphous SiO₂, eV": {"over_valence": 4.51, "under_conduction": 2.96}, "at the fixed atoms of charge 0": {"vertical_level_eV": 0.47, "relaxation_energy_eV": 0.21}, "at the fixed atoms of charge −1": {"vertical_level_eV": 0.08, "relaxation_energy_eV": 0.19}, "eV in a cell of twice the area": 0.38}}, {"charges": "−1/−2", "eV": {"HSE06": 0.51, "HISS": 0.79, "TASK": 0.34, "r²SCAN": 0.35}, "against Si₀.₅Ge₀.₅": {"in the gap": ["HSE06", "HISS", "TASK", "r²SCAN"]}, "in_HSE06": {"both_charges_can_be_the_lowest": true, "note": "The two charges differ in their bonds, so the distortion and any relaxation energy include that rebonding, which may have a barrier.", "from the edges of Si₀.₅Ge₀.₅, eV": {"over_valence": 0.51, "under_conduction": 0.42}, "from the edges of amorphous SiO₂, eV": {"over_valence": 4.76, "under_conduction": 2.71}, "at the fixed atoms of charge −1": {"vertical_level_eV": 0.74, "relaxation_energy_eV": 0.23}, "at the fixed atoms of charge −2": {"vertical_level_eV": 0.3, "relaxation_energy_eV": 0.21}, "eV in a cell of twice the area": 0.48}}, {"charges": "−2/−3", "eV": {"HSE06": 1.04, "HISS": 1.27, "TASK": 1.16, "r²SCAN": 0.8}, "against Si₀.₅Ge₀.₅": {"over the conduction edge": ["HSE06", "HISS", "TASK", "r²SCAN"]}, "in_HSE06": {"both_charges_can_be_the_lowest": true, "note": "The two charges differ in their bonds, so the distortion and any relaxation energy include that rebonding, which may have a barrier.", "from the edges of Si₀.₅Ge₀.₅, eV": {"over_valence": 1.04, "under_conduction": -0.12}, "from the edges of amorphous SiO₂, eV": {"over_valence": 5.29, "under_conduction": 2.18}, "at the fixed atoms of charge −2": {"vertical_level_eV": 1.33, "relaxation_energy_eV": 0.29}, "at the fixed atoms of charge −3": {"vertical_level_eV": 0.85, "relaxation_energy_eV": 0.19}, "eV in a cell of twice the area": 1.05}}, {"charges": "−3/−4", "eV": {"HSE06": 1.3, "HISS": 1.66, "TASK": 1.33}, "against Si₀.₅Ge₀.₅": {"over the conduction edge": ["HSE06", "HISS", "TASK", "r²SCAN"]}, "in_HSE06": {"both_charges_can_be_the_lowest": true, "mass_weighted_distortion_angstrom_root_u": 3.0, "from the edges of Si₀.₅Ge₀.₅, eV": {"over_valence": 1.3, "under_conduction": -0.38}, "from the edges of amorphous SiO₂, eV": {"over_valence": 5.55, "under_conduction": 1.92}, "at the fixed atoms of charge −3": {"vertical_level_eV": 1.49, "relaxation_energy_eV": 0.18}, "at the fixed atoms of charge −4": {"vertical_level_eV": 1.19, "relaxation_energy_eV": 0.11}, "eV in a cell of twice the area": 1.21}}], "U = E(q+1) + E(q−1) − 2E(q), in eV, by q": {"+1": {"r²SCAN": 0.32}, "0": {"HSE06": 0.31, "HISS": 0.63, "TASK": 0.41, "r²SCAN": 0.3}, "−1": {"HSE06": 0.24, "HISS": 0.11, "TASK": 0.15, "r²SCAN": 0.26}, "−2": {"HSE06": 0.53, "HISS": 0.48, "r²SCAN": 0.45}, "−3": {"HSE06": 0.26, "HISS": 0.38, "TASK": 0.17}}, "charge_states": [{"charge": "+1", "formation_energy_eV": {"HSE06": 3.86, "HISS": 4.16, "r²SCAN": 3.81}, "in_HSE06": {"net_spin_moment_mu_B": 1, "atoms": [{"atom": "Si60", "bonds_angstrom": {"Si68": 2.338, "Ge52": 2.37, "Ge67": 2.38}, "bond_angles_degrees": [114.7, 114.8, 116.8], "iao_charge": 0.17, "iao_charge_in_the_clean_stack": 0.04}, {"atom": "Si42", "bonds_angstrom": {"Si36": 2.342, "Ge50": 2.379, "Ge33": 2.395}, "bond_angles_degrees": [109.5, 110.5, 111.0], "iao_charge": 0.0, "iao_charge_in_the_clean_stack": 0.04}, {"atom": "Ge43", "bonds_angstrom": {"Si40": 2.443, "Ge56": 2.473, "Ge35": 2.556}, "bond_angles_degrees": [100.7, 102.3, 105.2], "iao_charge": -0.04, "iao_charge_in_the_clean_stack": -0.04}, {"atom": "Ge57", "bonds_angstrom": {"Si72": 2.426, "Ge54": 2.49, "Ge65": 2.569}, "bond_angles_degrees": [100.8, 103.8, 106.1], "iao_charge": -0.02, "iao_charge_in_the_clean_stack": -0.04}], "distances_across_the_defect_angstrom": {"Ge43–Ge57": 3.12, "Si42–Ge43": 3.73, "Si42–Ge57": 3.81, "Si60–Ge43": 3.92, "Si60–Ge57": 3.95, "Si60–Si42": 4.26}, "largest_move_of_a_host_atom_angstrom": {"within 5 Å": 0.39, "beyond": 0.15}, "hirshfeld_spins": {"Si42": 0.46}, "hyperfine_couplings_MHz": [{"atom": "Si42", "isotope": "Si-29", "isotropic": -310.6, "principal_values": [-424.5, -254.1, -253.2]}, {"atom": "Ge43", "isotope": "Ge-73", "isotropic": -51.0, "principal_values": [-55.5, -49.5, -48.1]}, {"atom": "Ge45", "isotope": "Ge-73", "isotropic": -22.8, "principal_values": [-26.8, -21.1, -20.5]}, {"atom": "Ge29", "isotope": "Ge-73", "isotropic": -16.0, "principal_values": [-20.4, -14.1, -13.6]}], "localised_orbitals": [{"eV": -0.57, "spin": "up", "filling": 1.0, "share_on_the_near_atoms": 0.43, "largest_shares": {"Si42": 0.2, "Ge43": 0.04, "Ge29": 0.04, "Si36": 0.04}}, {"eV": 0.11, "spin": "down", "filling": 0.0, "share_on_the_near_atoms": 0.61, "largest_shares": {"Si60": 0.21, "Ge43": 0.14, "Si40": 0.04}}, {"eV": 0.12, "spin": "up", "filling": 0.0, "share_on_the_near_atoms": 0.61, "largest_shares": {"Si60": 0.2, "Ge43": 0.12, "Ge57": 0.06, "Si40": 0.04}}, {"eV": 0.33, "spin": "down", "filling": 0.0, "share_on_the_near_atoms": 0.62, "largest_shares": {"Ge57": 0.16, "Si60": 0.14, "Ge43": 0.07, "Ge35": 0.04}}], "included_correction_for_periodic_images_eV": 0.01, "near_atoms_angstrom": {"Ge43": [-1.35, -1.1, -1.11], "Ge57": [-1.39, 1.07, 1.14], "Si42": [1.38, 1.42, -1.47], "Si60": [1.5, -1.58, 1.55], "Ge35": [0.02, -2.59, -2.67], "Ge65": [-0.01, 2.63, 2.64], "Ge50": [2.7, 2.77, -0.02], "Si68": [2.74, -0.01, 2.75], "Si40": [-2.78, 0.05, -2.71], "Ge52": [2.72, -2.78, -0.08], "Si36": [2.73, 0.04, -2.79], "Ge54": [-2.82, 2.73, -0.06], "Si72": [-2.86, -0.08, 2.69], "Ge56": [-2.83, -2.74, 0.01], "Ge33": [0.0, 2.82, -2.84], "Ge67": [-0.05, -2.89, 2.79], "Si74": [1.38, 1.33, 4.11]}}, "change of HSE06's formation energy in a cell of twice the area, eV": 0.13}, {"charge": "0", "formation_energy_eV": {"HSE06": 3.81, "HISS": 4.21, "r²SCAN": 3.6}, "in_HSE06": {"net_spin_moment_mu_B": 2, "atoms": [{"atom": "Si60", "bonds_angstrom": {"Si68": 2.344, "Ge67": 2.392, "Ge52": 2.4}, "bond_angles_degrees": [108.3, 109.5, 112.5], "iao_charge": -0.01, "iao_charge_in_the_clean_stack": 0.04}, {"atom": "Si42", "bonds_angstrom": {"Si36": 2.346, "Ge50": 2.388, "Ge33": 2.391}, "bond_angles_degrees": [109.5, 109.8, 110.9], "iao_charge": 0.0, "iao_charge_in_the_clean_stack": 0.04}, {"atom": "Ge43", "bonds_angstrom": {"Si40": 2.433, "Ge56": 2.487, "Ge35": 2.563}, "bond_angles_degrees": [100.0, 100.6, 104.4], "iao_charge": -0.06, "iao_charge_in_the_clean_stack": -0.04}, {"atom": "Ge57", "bonds_angstrom": {"Si72": 2.433, "Ge54": 2.484, "Ge65": 2.574}, "bond_angles_degrees": [101.0, 103.4, 105.8], "iao_charge": 0.01, "iao_charge_in_the_clean_stack": -0.04}], "distances_across_the_defect_angstrom": {"Ge43–Ge57": 3.07, "Si42–Ge43": 3.67, "Si60–Ge57": 3.71, "Si60–Ge43": 3.75, "Si42–Ge57": 3.76, "Si60–Si42": 4.06}, "largest_move_of_a_host_atom_angstrom": {"within 5 Å": 0.43, "beyond": 0.16}, "hirshfeld_spins": {"Si42": 0.47, "Si60": 0.43, "Ge43": 0.16}, "hyperfine_couplings_MHz": [{"atom": "Si42", "isotope": "Si-29", "isotropic": -170.3, "principal_values": [-227.3, -141.9, -141.6]}, {"atom": "Si60", "isotope": "Si-29", "isotropic": -149.7, "principal_values": [-203.3, -123.2, -122.7]}, {"atom": "Ge43", "isotope": "Ge-73", "isotropic": -69.3, "principal_values": [-75.4, -66.7, -65.9]}, {"atom": "Si40", "isotope": "Si-29", "isotropic": -14.7, "principal_values": [-20.9, -11.8, -11.4]}], "localised_orbitals": [{"eV": -0.38, "spin": "up", "filling": 1.0, "share_on_the_near_atoms": 0.49, "largest_shares": {"Si42": 0.22, "Ge43": 0.05, "Ge29": 0.04, "Ge45": 0.04}}, {"eV": -0.19, "spin": "up", "filling": 1.0, "share_on_the_near_atoms": 0.54, "largest_shares": {"Si60": 0.22, "Ge43": 0.07, "Si40": 0.04, "Ge63": 0.04}}, {"eV": 0.48, "spin": "down", "filling": 0.0, "share_on_the_near_atoms": 0.61, "largest_shares": {"Ge43": 0.19, "Ge57": 0.08, "Ge65": 0.05, "Si42": 0.05}}, {"eV": 0.51, "spin": "up", "filling": 0.0, "share_on_the_near_atoms": 0.61, "largest_shares": {"Ge57": 0.21, "Ge43": 0.1, "Ge35": 0.06, "Ge65": 0.05}}, {"eV": 0.68, "spin": "down", "filling": 0.0, "share_on_the_near_atoms": 0.63, "largest_shares": {"Si42": 0.27, "Ge57": 0.1, "Si36": 0.04, "Si72": 0.04}}], "included_correction_for_periodic_images_eV": 0.0, "near_atoms_angstrom": {"Ge43": [-1.36, -1.04, -1.11], "Ge57": [-1.38, 1.07, 1.12], "Si42": [1.34, 1.41, -1.46], "Si60": [1.36, -1.42, 1.45], "Ge35": [0.0, -2.58, -2.65], "Ge65": [0.0, 2.62, 2.63], "Ge50": [2.69, 2.75, -0.02], "Ge52": [2.69, -2.76, -0.02], "Si36": [2.71, 0.04, -2.78], "Si68": [2.75, -0.06, 2.76], "Si72": [-2.84, -0.09, 2.68], "Ge54": [-2.81, 2.71, -0.07], "Si40": [-2.81, 0.05, -2.73], "Ge56": [-2.81, -2.73, 0.0], "Ge67": [0.0, -2.88, 2.78], "Ge33": [-0.02, 2.83, -2.84], "Si74": [1.4, 1.32, 4.09]}}, "change of HSE06's formation energy in a cell of twice the area, eV": 0.04, "higher_forms_without_the_electronic_search": {"HSE06": [{"eV_higher": 0.05, "net_spin_moment_mu_B": 0}], "r²SCAN": [{"eV_higher": 0.07, "net_spin_moment_mu_B": 0}, {"eV_higher": 0.1, "net_spin_moment_mu_B": 0}]}}, {"charge": "−1", "formation_energy_eV": {"HSE06": 4.08, "HISS": 4.89, "r²SCAN": 3.69}, "in_HSE06": {"net_spin_moment_mu_B": 1, "atoms": [{"atom": "Si60", "bonds_angstrom": {"Si68": 2.365, "Ge67": 2.412, "Ge52": 2.508}, "bond_angles_degrees": [101.1, 103.7, 110.3], "iao_charge": 0.04, "iao_charge_in_the_clean_stack": 0.04}, {"atom": "Si42", "bonds_angstrom": {"Si36": 2.367, "Ge33": 2.413, "Ge50": 2.467}, "bond_angles_degrees": [101.5, 103.7, 107.0], "iao_charge": -0.04, "iao_charge_in_the_clean_stack": 0.04}, {"atom": "Ge43", "bonds_angstrom": {"Si40": 2.437, "Ge35": 2.492, "Ge56": 2.583}, "bond_angles_degrees": [96.2, 97.5, 102.1], "iao_charge": -0.15, "iao_charge_in_the_clean_stack": -0.04}, {"atom": "Ge57", "bonds_angstrom": {"Si72": 2.426, "Ge65": 2.484, "Ge54": 2.597}, "bond_angles_degrees": [98.6, 99.7, 108.7], "iao_charge": -0.03, "iao_charge_in_the_clean_stack": -0.04}], "distances_across_the_defect_angstrom": {"Si42–Ge43": 3.14, "Si60–Ge57": 3.18, "Ge43–Ge57": 3.38, "Si60–Ge43": 3.53, "Si42–Ge57": 3.61, "Si60–Si42": 3.69}, "largest_move_of_a_host_atom_angstrom": {"within 5 Å": 0.46, "beyond": 0.08}, "hirshfeld_spins": {"Si42": 0.27, "Ge43": 0.13, "Ge56": 0.07, "Ge50": 0.05}, "hyperfine_couplings_MHz": [{"atom": "Si42", "isotope": "Si-29", "isotropic": -439.7, "principal_values": [-498.7, -411.5, -408.8]}, {"atom": "Ge43", "isotope": "Ge-73", "isotropic": -197.9, "principal_values": [-207.5, -195.1, -191.2]}, {"atom": "Si48", "isotope": "Si-29", "isotropic": -59.6, "principal_values": [-67.3, -56.8, -54.8]}, {"atom": "Ge56", "isotope": "Ge-73", "isotropic": -56.4, "principal_values": [-62.4, -54.0, -52.6]}], "localised_orbitals": [{"eV": -0.1, "spin": "up", "filling": 1.0, "share_on_the_near_atoms": 0.49, "largest_shares": {"Si42": 0.09, "Ge57": 0.07, "Si60": 0.06, "Ge43": 0.04}}, {"eV": 0.02, "spin": "down", "filling": 1.0, "share_on_the_near_atoms": 0.55, "largest_shares": {"Ge43": 0.11, "Ge57": 0.07, "Si60": 0.07, "Si42": 0.06}}, {"eV": 0.09, "spin": "up", "filling": 1.0, "share_on_the_near_atoms": 0.57, "largest_shares": {"Ge43": 0.17, "Si42": 0.13, "Ge56": 0.06, "Ge50": 0.04}}, {"eV": 0.75, "spin": "down", "filling": 0.0, "share_on_the_near_atoms": 0.6, "largest_shares": {"Si42": 0.21, "Ge43": 0.12, "Ge56": 0.07, "Ge50": 0.05}}, {"eV": 0.87, "spin": "up", "filling": 0.0, "share_on_the_near_atoms": 0.62, "largest_shares": {"Si60": 0.19, "Ge57": 0.16, "Ge54": 0.07, "Ge52": 0.05}}, {"eV": 0.88, "spin": "down", "filling": 0.0, "share_on_the_near_atoms": 0.62, "largest_shares": {"Si60": 0.19, "Ge57": 0.16, "Ge54": 0.07, "Ge52": 0.05}}], "included_correction_for_periodic_images_eV": 0.04, "near_atoms_angstrom": {"Ge43": [-1.11, -1.02, -1.29], "Ge57": [-1.14, 1.06, 1.38], "Si42": [1.15, 1.17, -1.41], "Si60": [1.14, -1.17, 1.44], "Ge52": [2.56, -2.64, -0.01], "Ge50": [2.58, 2.66, -0.07], "Ge54": [-2.69, 2.61, 0.0], "Ge56": [-2.72, -2.65, -0.09], "Si68": [2.71, 0.0, 2.76], "Si36": [2.68, 0.01, -2.79], "Ge35": [-0.01, -2.69, -2.78], "Ge65": [0.02, 2.75, 2.78], "Si40": [-2.77, -0.03, -2.76], "Si72": [-2.83, -0.04, 2.73], "Ge33": [0.0, 2.76, -2.82], "Ge67": [-0.02, -2.81, 2.77], "Si74": [1.43, 1.39, 4.16]}}, "change of HSE06's formation energy in a cell of twice the area, eV": 0.15, "higher_forms_without_the_electronic_search": {"HSE06": [{"eV_higher": 0.09, "net_spin_moment_mu_B": 3}], "r²SCAN": [{"eV_higher": 0.09, "net_spin_moment_mu_B": 3}]}}, {"charge": "−2", "formation_energy_eV": {"HSE06": 4.59, "HISS": 5.68, "r²SCAN": 4.04}, "in_HSE06": {"net_spin_moment_mu_B": 0, "atoms": [{"atom": "Si60", "bonds_angstrom": {"Si42": 2.519, "Ge57": 2.649, "Ge43": 2.669}, "bond_angles_degrees": [84.7, 87.2, 91.9], "iao_charge": 0.14, "iao_charge_in_the_clean_stack": 0.04}, {"atom": "Si42", "bonds_angstrom": {"Si36": 2.371, "Ge50": 2.402, "Ge33": 2.474, "Si60": 2.519}, "bond_angles_degrees": [101.2, 103.3, 103.7, 107.0, 110.5, 130.4], "iao_charge": -0.01, "iao_charge_in_the_clean_stack": 0.04}, {"atom": "Ge43", "bonds_angstrom": {"Ge35": 2.468, "Si40": 2.473, "Ge56": 2.476, "Si60": 2.669}, "bond_angles_degrees": [99.4, 101.9, 106.0, 106.3, 110.4, 130.8], "iao_charge": -0.12, "iao_charge_in_the_clean_stack": -0.04}, {"atom": "Ge57", "bonds_angstrom": {"Si72": 2.417, "Ge65": 2.462, "Ge54": 2.555, "Si60": 2.649}, "bond_angles_degrees": [99.2, 100.4, 105.4, 110.4, 112.3, 128.1], "iao_charge": -0.08, "iao_charge_in_the_clean_stack": -0.04}, {"atom": "Ge52", "bonds_angstrom": {"Si44": 2.408, "Ge47": 2.456, "Ge63": 2.557}, "bond_angles_degrees": [98.4, 98.8, 109.0], "iao_charge": -0.1, "iao_charge_in_the_clean_stack": -0.04}, {"atom": "Ge67", "bonds_angstrom": {"Ge75": 2.456, "Ge59": 2.457, "Si76": 2.475}, "bond_angles_degrees": [98.4, 100.2, 102.0], "iao_charge": -0.2, "iao_charge_in_the_clean_stack": -0.04}], "distances_across_the_defect_angstrom": {"Si60–Si42": 2.52, "Si60–Ge57": 2.65, "Si60–Ge43": 2.67, "Si42–Ge43": 3.58, "Ge43–Ge57": 3.58, "Si42–Ge57": 3.72}, "new_bonds_angstrom": {"Si42–Si60": 2.52, "Ge43–Si60": 2.67, "Ge57–Si60": 2.65}, "broken_bonds_angstrom": {"Ge52–Si60": 2.76, "Si60–Ge67": 2.96}, "largest_move_of_a_host_atom_angstrom": {"within 5 Å": 1.39, "beyond": 0.26}, "localised_orbitals": [{"eV": 0.34, "spin": "both", "filling": 1.0, "share_on_the_near_atoms": 0.46, "largest_shares": {"Ge52": 0.11, "Ge67": 0.07, "Ge57": 0.07, "Si60": 0.04}}, {"eV": 1.33, "spin": "both", "filling": 0.0, "share_on_the_near_atoms": 0.54, "largest_shares": {"Si60": 0.13, "Ge52": 0.07, "Si68": 0.06, "Ge57": 0.06}}], "included_correction_for_periodic_images_eV": 0.11, "near_atoms_angstrom": {"Si60": [0.72, -0.47, 0.56], "Ge43": [-1.14, -1.32, -1.16], "Ge57": [-1.19, 1.15, 1.43], "Si42": [1.42, 1.17, -1.22], "Si68": [2.45, 0.04, 2.5], "Ge52": [2.46, -2.53, -0.05], "Ge67": [0.1, -2.58, 2.54], "Si40": [-2.68, -0.07, -2.63], "Ge33": [0.06, 2.65, -2.66], "Ge54": [-2.72, 2.66, 0.05], "Ge50": [2.73, 2.78, 0.0], "Si36": [2.78, -0.01, -2.76], "Ge35": [0.03, -2.77, -2.77], "Ge56": [-2.79, -2.77, 0.0], "Si72": [-2.85, -0.01, 2.74], "Ge65": [-0.03, 2.84, 2.8], "Ge75": [-1.48, -1.45, 4.04], "Si74": [1.38, 1.41, 4.1], "Ge47": [4.17, -1.41, -1.41], "Si44": [1.36, -4.2, -1.39], "Ge59": [-1.41, -4.17, 1.44], "Ge63": [3.98, -4.07, 1.3], "Si76": [1.23, -4.15, 4.07]}}, "change of HSE06's formation energy in a cell of twice the area, eV": 0.12, "higher_forms_without_the_electronic_search": {"HSE06": [{"eV_higher": 0.07, "net_spin_moment_mu_B": 0}], "r²SCAN": [{"eV_higher": 0.07, "net_spin_moment_mu_B": 0}]}}, {"charge": "−3", "formation_energy_eV": {"HSE06": 5.63, "HISS": 6.96, "r²SCAN": 4.84}, "in_HSE06": {"net_spin_moment_mu_B": 1, "atoms": [{"atom": "Si60", "bonds_angstrom": {"Si68": 2.37, "Ge67": 2.422, "Ge52": 2.444}, "bond_angles_degrees": [102.4, 105.3, 107.0], "iao_charge": -0.02, "iao_charge_in_the_clean_stack": 0.04}, {"atom": "Si42", "bonds_angstrom": {"Si36": 2.385, "Ge33": 2.442, "Ge50": 2.445}, "bond_angles_degrees": [97.6, 100.9, 101.7], "iao_charge": -0.13, "iao_charge_in_the_clean_stack": 0.04}, {"atom": "Ge43", "bonds_angstrom": {"Si40": 2.478, "Ge35": 2.538, "Ge56": 2.568}, "bond_angles_degrees": [93.0, 94.9, 97.2], "iao_charge": -0.16, "iao_charge_in_the_clean_stack": -0.04}, {"atom": "Ge57", "bonds_angstrom": {"Si72": 2.441, "Ge65": 2.511, "Ge54": 2.541}, "bond_angles_degrees": [97.5, 98.2, 103.3], "iao_charge": -0.11, "iao_charge_in_the_clean_stack": -0.04}], "distances_across_the_defect_angstrom": {"Si42–Ge43": 3.03, "Ge43–Ge57": 3.11, "Si60–Ge57": 3.31, "Si60–Ge43": 3.34, "Si42–Ge57": 3.39, "Si60–Si42": 3.48}, "largest_move_of_a_host_atom_angstrom": {"within 5 Å": 0.56, "beyond": 0.07}, "hirshfeld_spins": {"Si60": 0.28, "Ge57": 0.13, "Ge54": 0.07, "Ge52": 0.05}, "hyperfine_couplings_MHz": [{"atom": "Si60", "isotope": "Si-29", "isotropic": -411.8, "principal_values": [-478.4, -379.6, -377.3]}, {"atom": "Ge57", "isotope": "Ge-73", "isotropic": -160.2, "principal_values": [-170.1, -156.1, -154.4]}, {"atom": "Ge54", "isotope": "Ge-73", "isotropic": -20.5, "principal_values": [-29.3, -16.4, -15.9]}, {"atom": "Si62", "isotope": "Si-29", "isotropic": -7.4, "principal_values": [-18.5, -1.9, -1.7]}], "localised_orbitals": [{"eV": 0.7, "spin": "down", "filling": 1.0, "share_on_the_near_atoms": 0.58, "largest_shares": {"Si42": 0.14, "Ge57": 0.11, "Si60": 0.05, "Si72": 0.05}}, {"eV": 0.71, "spin": "up", "filling": 1.0, "share_on_the_near_atoms": 0.58, "largest_shares": {"Si42": 0.18, "Ge43": 0.11, "Ge56": 0.07, "Ge50": 0.05}}, {"eV": 0.73, "spin": "down", "filling": 1.0, "share_on_the_near_atoms": 0.59, "largest_shares": {"Ge43": 0.16, "Si42": 0.1, "Ge56": 0.06, "Si40": 0.04}}, {"eV": 0.87, "spin": "up", "filling": 1.0, "share_on_the_near_atoms": 0.59, "largest_shares": {"Ge57": 0.15, "Si60": 0.14, "Ge54": 0.06, "Ge52": 0.04}}, {"eV": 1.5, "spin": "down", "filling": 0.0, "share_on_the_near_atoms": 0.6, "largest_shares": {"Si60": 0.22, "Ge57": 0.11, "Ge54": 0.06, "Ge52": 0.05}}], "included_correction_for_periodic_images_eV": 0.3, "near_atoms_angstrom": {"Ge43": [-1.08, -0.99, -1.12], "Ge57": [-1.18, 1.07, 1.22], "Si42": [1.12, 1.1, -1.27], "Si60": [1.21, -1.23, 1.31], "Ge50": [2.58, 2.66, -0.09], "Ge52": [2.63, -2.71, -0.02], "Ge35": [-0.03, -2.66, -2.72], "Si68": [2.69, -0.03, 2.72], "Ge56": [-2.75, -2.66, -0.12], "Si36": [2.67, 0.05, -2.75], "Ge54": [-2.75, 2.66, 0.02], "Si40": [-2.75, -0.06, -2.69], "Ge65": [-0.05, 2.73, 2.72], "Ge33": [0.04, 2.72, -2.75], "Ge67": [0.0, -2.79, 2.71], "Si72": [-2.84, 0.02, 2.68], "Si74": [1.39, 1.38, 4.09]}}, "change of HSE06's formation energy in a cell of twice the area, eV": 0.13}, {"charge": "−4", "formation_energy_eV": {"HSE06": 6.93, "HISS": 8.61, "r²SCAN": 5.67}, "in_HSE06": {"net_spin_moment_mu_B": 0, "atoms": [{"atom": "Si60", "bonds_angstrom": {"Si68": 2.39, "Ge52": 2.414, "Ge67": 2.439}, "bond_angles_degrees": [100.3, 101.4, 102.6], "iao_charge": -0.13, "iao_charge_in_the_clean_stack": 0.04}, {"atom": "Si42", "bonds_angstrom": {"Si36": 2.392, "Ge33": 2.446, "Ge50": 2.449}, "bond_angles_degrees": [97.4, 100.6, 102.1], "iao_charge": -0.08, "iao_charge_in_the_clean_stack": 0.04}, {"atom": "Ge43", "bonds_angstrom": {"Si40": 2.544, "Ge35": 2.592, "Ge56": 2.63}, "bond_angles_degrees": [87.9, 90.5, 93.0], "iao_charge": -0.1, "iao_charge_in_the_clean_stack": -0.04}, {"atom": "Ge57", "bonds_angstrom": {"Si72": 2.442, "Ge54": 2.481, "Ge65": 2.518}, "bond_angles_degrees": [98.7, 99.4, 101.4], "iao_charge": -0.16, "iao_charge_in_the_clean_stack": -0.04}], "distances_across_the_defect_angstrom": {"Si42–Ge43": 2.86, "Ge43–Ge57": 2.94, "Si60–Ge43": 3.05, "Si60–Si42": 3.36, "Si42–Ge57": 3.36, "Si60–Ge57": 3.39}, "largest_move_of_a_host_atom_angstrom": {"within 5 Å": 0.77, "beyond": 0.11}, "localised_orbitals": [{"eV": 0.89, "spin": "both", "filling": 1.0, "share_on_the_near_atoms": 0.56, "largest_shares": {"Si42": 0.19, "Ge56": 0.09, "Si36": 0.04, "Ge57": 0.04}}, {"eV": 0.99, "spin": "both", "filling": 1.0, "share_on_the_near_atoms": 0.57, "largest_shares": {"Ge43": 0.13, "Ge57": 0.08, "Ge35": 0.06, "Si40": 0.06}}, {"eV": 1.22, "spin": "both", "filling": 1.0, "share_on_the_near_atoms": 0.59, "largest_shares": {"Si60": 0.17, "Ge57": 0.11, "Ge54": 0.06, "Ge52": 0.05}}], "included_correction_for_periodic_images_eV": 0.51, "near_atoms_angstrom": {"Ge43": [-0.95, -0.88, -1.0], "Si42": [1.1, 1.09, -1.26], "Ge57": [-1.26, 1.12, 1.13], "Si60": [1.18, -1.23, 1.16], "Ge50": [2.57, 2.65, -0.08], "Ge35": [-0.02, -2.63, -2.67], "Si68": [2.65, -0.09, 2.66], "Ge56": [-2.72, -2.63, -0.12], "Si40": [-2.72, -0.06, -2.63], "Si36": [2.66, 0.04, -2.73], "Ge65": [-0.08, 2.71, 2.69], "Ge52": [2.67, -2.75, 0.02], "Ge67": [0.05, -2.77, 2.67], "Ge33": [0.03, 2.73, -2.74], "Si72": [-2.84, 0.05, 2.65], "Ge54": [-2.82, 2.71, 0.04], "Si74": [1.38, 1.34, 4.04]}}, "change of HSE06's formation energy in a cell of twice the area, eV": 0.04, "higher_forms_without_the_electronic_search": {"r²SCAN": [{"eV_higher": 0.09, "net_spin_moment_mu_B": 0, "new_bonds_angstrom": {"Si42–Ge43": 2.5, "Ge43–Ge57": 2.54, "Ge43–Si60": 2.5}, "broken_bonds_angstrom": {"Ge35–Ge43": 3.11, "Si40–Ge43": 3.2, "Ge43–Ge56": 3.07}}, {"eV_higher": 0.16, "net_spin_moment_mu_B": 0, "new_bonds_angstrom": {"Si42–Si60": 2.38, "Ge43–Si60": 2.43, "Ge57–Si60": 2.42}, "broken_bonds_angstrom": {"Ge52–Si60": 3.35, "Si60–Ge67": 3.31, "Si60–Si68": 3.21}}]}}], "HSE06's levels beyond that range, without the electronic search, eV": {"+2/+1": -0.42}, "agreement_of_the_functionals": {"formation_energies_of_one_sign": "6 of 6"}, "run_times": ["r²SCAN relaxation in our DFT code (212 atoms): 49 s on 16 vCPUs (AMD EPYC).", "search of the defect's forms with the learned potential PET-MAD, 2 runs (211 atoms): 222 to 248 s each on 16 vCPUs (AMD EPYC, Intel Xeon).", "r²SCAN single point with a search for lower states in our DFT code (212 atoms): 142 s on 16 vCPUs (AMD EPYC).", "r²SCAN rough single points on the proposed forms in our DFT code, 6 runs (211 atoms): 81 to 253 s each on 16 vCPUs (AMD EPYC, AMD EPYC 9755, Intel Xeon, Intel Xeon Platinum 8488C).", "r²SCAN relaxation in our DFT code, 67 runs (211 to 212 atoms): 10 to 28 s each on one H100.", "relaxations with a learned potential, and not DFT, 14 runs (211 atoms): 3 to 14 s each on one shared H100.", "r²SCAN single point with a search for lower states in our DFT code, 7 runs (211 atoms): 12 to 25 s each on one H100.", "HSE06 relaxation in our DFT code (212 atoms): 384 s on 16 vCPUs (AMD EPYC).", "HSE06 single point with a search for lower states in our DFT code, 17 runs (211 to 212 atoms): 33 to 199 s each on one H100.", "HSE06 relaxation in our DFT code, 22 runs (211 to 423 atoms): 15 to 112 s each on one H100.", "HISS single point with a search for lower states in our DFT code, 6 runs (211 atoms): 48 to 100 s each on one H100.", "HISS single point with a search for lower states in our DFT code (212 atoms): 56 s on one H200.", "TASK single point with a search for lower states in our DFT code, 6 runs (211 atoms): 12 to 24 s each on one H100.", "TASK single point with a search for lower states in our DFT code (212 atoms): 108 s on 16 vCPUs (AMD EPYC).", "HSE06 relaxation in our DFT code (424 atoms): 531 s on 60 vCPUs (AMD EPYC)."]}